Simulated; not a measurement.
{"material": "amorphous Hf₅₃Lu₄₇ oxide", "nominal_atomic_percent": {"Hf": 19.17, "Lu": 17.0, "O": 63.83}, "how_its_cells_were_made": "The learned potential PET-MAD-S 1.6 cooled 6 melts of about 100 atoms (starting temperature 4300 to 4500 K) at 95 to 99 K/ps, with its pressure corrected to DFT's, to 45% of their starting temperature, and then to 300 K in a few ps. VASP, in r²SCAN+rVV10 without spin, then relaxed each glass's atoms and volume at 0 K. Springs kept the hot anions from pairing. So fast a quench leaves more disorder than a real glass has, and the composition may really crystallise or unmix.", "cell": "Number 4 of 6. One cell's values scatter about the glass's.", "atoms_in_the_cell": {"Hf": 19, "Lu": 18, "O": 65}, "structure": {"method": "A learned potential's quench, last relaxed in r²SCAN+rVV10 by our DFT code.", "cubic_cell_side_angstrom": 10.993, "positions_angstrom": {"Hf": [[9.14, 9.4, 2.89], [2.76, 10.93, 3.42], [6.34, 6.88, 3.19], [0.63, 6.12, 6.53], [3.39, 4.64, 6.95], [5.92, 4.25, 8.99], [6.3, 7.76, 10.99], [0.56, 7.47, 3.38], [8.58, 6.56, 5.54], [1.51, 4.8, 1.28], [6.43, 10.74, 5.47], [3.0, 6.48, 9.81], [8.16, 10.56, 10.84], [0.58, 9.36, 6.19], [0.36, 8.33, 10.52], [10.76, 0.66, 9.01], [5.5, 1.28, 10.3], [7.93, 1.52, 3.02], [2.8, 9.68, 8.93]], "Lu": [[9.19, 6.52, 0.91], [8.77, 5.73, 8.83], [6.03, 9.94, 8.42], [1.71, 2.84, 4.38], [5.69, 10.54, 2.11], [8.55, 2.85, 10.21], [10.89, 1.9, 1.58], [5.69, 6.89, 7.26], [2.63, 2.69, 9.94], [3.52, 1.26, 6.97], [3.68, 8.54, 5.34], [3.53, 5.5, 4.01], [5.0, 3.52, 1.67], [9.06, 8.94, 8.06], [9.88, 4.36, 3.62], [9.17, 3.07, 6.55], [3.46, 8.26, 1.74], [6.05, 3.32, 5.08]], "O": [[2.12, 9.08, 3.51], [3.87, 3.51, 5.24], [8.16, 4.62, 5.08], [5.5, 1.31, 6.22], [4.31, 5.49, 8.64], [10.7, 5.85, 2.16], [10.68, 3.02, 5.11], [9.99, 2.33, 8.41], [2.16, 6.54, 2.56], [9.72, 7.32, 9.91], [7.31, 0.76, 9.37], [8.43, 7.48, 3.52], [1.57, 7.66, 5.46], [1.01, 8.68, 8.6], [9.16, 4.77, 10.71], [4.39, 7.41, 3.62], [9.73, 1.14, 10.81], [4.07, 1.92, 0.51], [1.72, 0.61, 9.33], [8.17, 8.96, 1.1], [0.93, 3.15, 0.14], [10.73, 8.44, 1.66], [9.97, 9.91, 9.89], [6.4, 3.23, 10.79], [5.43, 9.14, 6.47], [4.3, 0.13, 8.83], [1.49, 1.19, 2.71], [0.6, 3.61, 2.69], [2.43, 0.98, 5.17], [10.48, 10.61, 7.3], [5.73, 8.45, 1.91], [7.83, 1.84, 5.04], [7.66, 10.2, 6.96], [1.82, 4.9, 5.45], [4.42, 7.06, 0.19], [4.7, 10.38, 4.22], [6.62, 6.91, 5.19], [7.91, 7.15, 7.37], [9.89, 5.19, 7.05], [2.53, 9.92, 6.84], [4.26, 8.26, 8.74], [7.46, 8.87, 9.55], [7.15, 0.89, 1.11], [10.58, 9.21, 4.35], [5.95, 2.15, 3.07], [7.78, 3.8, 8.37], [1.9, 5.87, 8.04], [5.82, 10.14, 10.85], [4.75, 2.59, 8.91], [5.6, 4.96, 3.33], [8.97, 2.98, 2.23], [1.2, 6.46, 10.86], [6.64, 6.18, 9.51], [10.3, 7.85, 6.69], [5.65, 4.52, 6.91], [3.95, 6.48, 6.05], [2.37, 8.81, 10.76], [9.54, 0.3, 2.42], [10.5, 6.23, 4.66], [3.66, 10.4, 1.73], [3.11, 4.68, 10.83], [7.09, 6.37, 1.28], [2.49, 2.99, 7.74], [7.42, 10.4, 3.65], [3.08, 4.02, 2.49]]}}, "density": {"method": "The volume that VASP's r²SCAN+rVV10 gave after the learned potential's quench.", "known_error": "It was 4% from the measured density (root mean square) in 45 oxide glasses and dense films.", "g_per_cm3": 9.47}, "thermal_conductivity": {"method": "Calculated by the harmonic theory of Allen and Feldman, in r²SCAN+rVV10 without spin, by our plane-wave PAW DFT code. That relaxed the cell's atoms again at its volume, to 0.003 eV/Å, and found its force constants by perturbation theory, at 500 eV and Γ. They were interpolated to 4×4×4 wavevectors, with the long-ranged forces of the Born charges. A mode's diffusivity sums its couplings to the others by the heat flux, and we gave that sum's delta function a Gaussian's standard deviation of 1 meV, which is four spacings of the lower half of the modes. The modes have Bose–Einstein statistics, and the structure is frozen at every temperature. Anharmonicity, the long free paths of sound waves, any electrons' heat and a film's interfaces are left out.", "known_error": "It usually reads low, and it failed its check on films. For about 55 bulk oxide glasses at room temperature, it gave a median 0.8 of the measured value, and 0.65 to 1.1 for eight in ten. About a quarter of those were measured as diffusivities, which we multiplied by our own heat capacities. For 19 oxide and nitride films the median was 0.8 too, but that range was 0.5 to 1.6, and it predicted the changes between one laboratory's films no better than assuming none. In–Zn and In–Ga–Zn oxides read 0.45 to 0.75, and no oxide of Hf or Zr could be checked. Other temperatures are nearly unchecked, and the cold values can be much lower still, as Si₃N₄'s was at 100 K.", "at_300_k_w_per_m_k": 0.79, "along_x_y_and_z_at_300_k_w_per_m_k": [0.818, 0.753, 0.8], "by_temperature_w_per_m_k": {"100 K": 0.4, "150 K": 0.546, "200 K": 0.656, "250 K": 0.735, "300 K": 0.79, "400 K": 0.858, "500 K": 0.895, "600 K": 0.918}}, "dielectric_response": {"method": "Perturbation theory in r²SCAN+rVV10 by our DFT code, on a shifted 2×2×2 mesh, with the ions' part from the harmonic modes at Γ. One soft mode can dominate that part in a cell.", "known_error": "These weren't themselves checked against measurements. In 356 oxide cells both constants were a median 2% above those of a method in VASP, whose static constant erred by about 25% against measured oxides. That one was 1.6 to 1.8 times too high for five of nine films with much La or Zr, and only 0.4 to 0.6 of the four highest measured constants, those of Nb₂O₅, SrTa₂O₆, LaLuO₃ and a bismuth borate.", "electronic_dielectric_constant": 4.17, "static_dielectric_constant": 17.6, "mean_born_charges_e": {"Hf": 4.8, "Lu": 3.7, "O": -2.43}}, "run_times": ["r²SCAN+rVV10 relaxation, perturbation theory with a field and Allen–Feldman sums in our DFT code (102 atoms): 1,201 s on 16 vCPUs (AMD EPYC)."]}